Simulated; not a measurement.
{"formula": "MgCr2O4", "space_group": "Cmcm", "property": "band gap and magnetic moments under pressure", "method": {"name": "r²SCAN+U (U = 1 eV on Cr), from cells of slightly less and more volume with the shape and atoms relaxed, at 0 K", "program": "dft", "known_error": "In our tests of r²SCAN on nine mostly stiff crystals without moments, the gap's dE/d ln V was on average 1.0 eV from the measured one and its dE/dP 7 meV per GPa, though a soft crystal's error per GPa can be many times that, and those tests say nothing of a magnet's slopes."}, "notes": ["The remaining notes are on the crystal's structure and ground state.", "A real form can lie above another if it is made at high pressure or temperature. DFT can also misrank two forms, as r²SCAN puts rutile above anatase, and hcp Co above bcc.", "In our tests on oxides, the gap in r²SCAN with a U missed measured ones by 0.5 eV on average, and was about as often too wide as too narrow.", "r²SCAN+U can choose the wrong magnetic order, or give one to a crystal that really has none."], "caution": "Some of these results are doubtful; see the notes after them.", "structure": {"cell": {"a": 2.839, "b": 9.535, "c": 9.691}, "sites": [["Mg", "4c", 0, 0.1121, 0.25], ["Cr", "8f", 0, 0.367, 0.0719], ["O", "4a", 0, 0, 0], ["O", "4c", 0, 0.4617, 0.25], ["O", "8f", 0, 0.2718, 0.6142]], "relaxed_in": "r²SCAN+U (U = 1 eV on Cr)", "starting_structure": "a calculated one from the Materials Project"}, "values": {"gap_slope_with_pressure_meV_per_GPa": 3.9, "gap_slope_with_log_volume_eV": -0.78, "least_direct_gap_slope_with_log_volume_eV": null, "log_moment_slope_with_log_volume": 0.21, "hydrostatic_bulk_modulus_GPa": 202}, "measured": ["The measured bulk modulus is 185.4 GPa, with its pressure derivative fixed at 4, by x-ray diffraction under pressure (Shieh et al., American Mineralogist, 2022).", "A bulk modulus that is fitted to volumes under pressure depends on how fast the fit lets it rise with pressure, and can be off by several per cent. At room temperature it also tends to lie below its value at 0 K."], "ground_state": {"method": "r²SCAN+U", "program": "dft", "energy_above_hull_meV_per_atom": 97, "band_gap_eV": 2.9, "magnetic_order": "antiferromagnetic"}, "notes_on_the_results": {"notes": ["With 2% less and more volume (steps of 0.02 in ln V), and the shape and atoms relaxed, in the same magnetic order, the pressure changes by +4.23 and −3.86 GPa, which is a bulk modulus of 202 GPa. Each 1% of volume changes a by 0.37%, b by 0.28% and c by 0.35%.", "The r²SCAN+U gap changes by +16 meV when squeezed and by −15 meV when stretched, so dE/d ln V is −0.78 eV and dE/dP is 3.9 meV per GPa.", "The least direct gap changes by +10 meV when squeezed and by −20 meV when stretched. Those make no single slope. The squeezed side alone gives a dE/d ln V of −0.48 eV and the stretched side −0.98, and neither counts as a result.", "The integral of the spin density's size, which is 0.86 μB per atom, changes by −0.42% when squeezed and by +0.42% when stretched, so d ln m/d ln V is 0.21.", "A slope of under 1 eV in the volume is within the method's error, so even its sign is unsure.", "The remaining notes are on the crystal's structure and ground state.", "The crystal lies 97 meV per atom above another structure of this formula, a measured one (COD 1543900) in space group Fd-3m.", "In rougher runs, whose k-points may differ, another magnetic order has nearly the lowest one's energy, and a gap in r²SCAN+U that is about 0.4 eV narrower."]}, "run_times": {"this_property": ["r²SCAN+U relaxation in a fixed cell, 7 runs (28 atoms, 168 k-points, spin-polarised): from 22 s (1 step) to 64 s (4 steps) on 16 vCPUs (AMD EPYC), summing to 4.7 min.", "r²SCAN+U single point with band energies, 3 runs (28 atoms, 168 k-points, bands at 83 k-points, spin-polarised): 24 to 45 s each on 16 vCPUs (AMD EPYC), summing to 99 s.", "Together these used 1.7 vCPU-hours."]}}